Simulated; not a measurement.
{"formula": "C9H13NO6S", "space_group": "P2_1", "property": "effective masses", "method": {"name": "r²SCAN+rVV10 without spin–orbit coupling or phonons, as the bare bands' conductivity masses, averaged over each edge's carriers at 300 K", "program": "The DFT code and BoltzTraP2 26.3.1"}, "notes": ["A carrier's mass is the harmonic mean over directions.", "The distance to the next band is the least at one k-point, among the states within 0.1 eV of the edge.", "A density-of-states mass gives the effective density of states at 300 K, and can lie under the conductivity mass where a band isn't parabolic.", "Values are capped at 50 mₑ. A heavier mass is only rough, and the interpolation's noise can make it far too light.", "Coordinates of k are in the reciprocal axes of the conventional cell.", "The remaining notes are on the crystal's structure and ground state.", "In a crystal of molecules, the gap in r²SCAN+rVV10 was typically 35 to 45% narrower than by G₀W₀ in our tests."], "caution": "Some of these results are doubtful; see the notes after them.", "values": {"electron_mass_mₑ": 19, "electron_masses_by_direction_mₑ": {"along b": 9.5, "at 4° from the normal to the bc plane": 26, "at 4° from c": "over 50"}, "electron_density_of_states_mass_mₑ": 10, "effective_density_of_conduction_states_at_300_K_per_cm3": 8.3e+20, "conduction_bottom_at": "Γ", "distance_to_the_next_conduction_band_eV": 0.0, "hole_mass_mₑ": 17, "hole_masses_by_direction_mₑ": {"along b": 9.6, "at 3° from a": 17, "at 3° from the normal to the ab plane": "over 50"}, "hole_density_of_states_mass_mₑ": 12, "effective_density_of_valence_states_at_300_K_per_cm3": 9.9e+20, "valence_top_at": "near k = (0.18, 0, 0.06)", "distance_to_the_next_valence_band_eV": 0.0}, "structure": {"cell": {"a": 6.366, "b": 7.543, "c": 11.476, "beta": 94.21}, "sites": [["C", "2a", 0.0593, 0, 0.4625], ["C", "2a", 0.0673, 0.0361, 0.5814], ["C", "2a", 0.0888, 0.1326, 0.1959], ["C", "2a", 0.2188, 0.9935, 0.2691], ["C", "2a", 0.2253, 0.2843, 0.1605], ["C", "2a", 0.2328, 0.0325, 0.3979], ["C", "2a", 0.2509, 0.1066, 0.636], ["C", "2a", 0.4171, 0.1001, 0.4549], ["C", "2a", 0.4265, 0.1383, 0.5733], ["H", "2a", 0.0379, 0.6843, 0.7544], ["H", "2a", 0.0673, 0.5105, 0.3685], ["H", "2a", 0.0837, 0.4458, 0.581], ["H", "2a", 0.1017, 0.9789, 0.0456], ["H", "2a", 0.1248, 0.4649, 0.8883], ["H", "2a", 0.0777, 0.6449, 0.9666], ["H", "2a", 0.141, 0.8656, 0.2531], ["H", "2a", 0.383, 0.8968, 0.954], ["H", "2a", 0.376, 0.983, 0.2374], ["H", "2a", 0.3982, 0.7591, 0.0547], ["H", "2a", 0.4088, 0.4625, 0.2202], ["H", "2a", 0.4311, 0.6938, 0.3836], ["H", "2a", 0.447, 0.6249, 0.5945], ["O", "2a", 0.0619, 0.1119, 0.8295], ["O", "2a", 0.2507, 0.3187, 0.059], ["O", "2a", 0.2778, 0.3675, 0.7812], ["O", "2a", 0.2982, 0.8249, 0.003], ["O", "2a", 0.3172, 0.3674, 0.2512], ["O", "2a", 0.4464, 0.0937, 0.8444], ["N", "2a", 0.0087, 0.5506, 0.9118], ["S", "2a", 0.2549, 0.1743, 0.7837]], "relaxed_in": "r²SCAN+rVV10", "starting_structure": "a measured one from the Crystallography Open Database"}, "ground_state": {"method": "r²SCAN+rVV10", "program": "dft", "energy_above_hull_meV_per_atom": 149, "magnetic_order": "none"}, "notes_on_the_results": {"notes": ["Electrons, whose edge lies at Γ: 9.50 mₑ along b, 26.0 at 4° from the normal to the bc plane and 78 at 4° from c, with a harmonic mean of 19.2. Their density-of-states mass, with all bands and valleys, is 10.3 mₑ. At the edge's own wavevector, the next band lies 0.13 eV higher. Among the states within 0.1 eV of the edge, that vertical distance falls to zero.", "The valence band comes within 0.02 eV of its top at Γ too.", "Holes, whose edge lies at a point near k = (0.18, 0, 0.06): 9.59 mₑ along b, 16.7 at 3° from a and 61 at 3° from the normal to the ab plane, with a harmonic mean of 16.6. Their band comes within 0.02 eV of that edge at Γ, where the gap counts as direct. Their density-of-states mass, with all bands and valleys, is 11.6 mₑ. At the edge's own wavevector, the next band lies 0.12 eV lower. Among the states within 0.1 eV of the edge, that vertical distance falls to zero.", "HSE06 puts a band edge in another valley, so the masses may differ from these."], "on_the_method": {"known_error": "We have no test on crystals of molecules or on bands as narrow as its electrons' and holes', whose masses depend strongly on the functional, and whose real carriers often hop as small polarons."}}, "run_times": {"this_property": ["r²SCAN+rVV10 single point with band energies, 5 runs (60 atoms, 16 k-points): from 14 s (bands at 1 k-point) to 2.8 min (bands at 320 k-points) on 16 vCPUs (Intel Xeon), summing to 7.8 min.", "BoltzTraP2, band interpolation and Boltzmann transport (60 atoms, 9 bands, 205 irreducible k-points): 3 s on 4 vCPUs (AMD EPYC).", "Together these used 2.1 vCPU-hours."]}}